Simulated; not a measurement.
{"formula": "Ba2CaCu3O6", "space_group": "P4/mmm", "property": "magnetic ground state among collinear orders", "method": {"name": "r²SCAN+U (U = 3 eV on Cu)", "program": "dft", "known_error": "It can choose the wrong order, or give one to a crystal that really has none, and on three antiferromagnets of divalent Cu in our tests, r²SCAN with a U made the strongest coupling 1.3 to 1.9 times the measured one. Its competing phases and elements may have used any of our builds. Put on one zero, their energies agreed within 0.13 meV per atom in nine of ten, but about one magnetic run in fifty ended in another state."}, "notes": ["The moments are spins alone, and a site's is that within a sphere whose radius is about 0.4 of its atom's shortest bond.", "A label such as Cu1 counts that element's sites, in the structure's order."], "caution": "Some of these results are doubtful; see the notes after them.", "values": {"magnetic_order": "antiferromagnetic", "kind_of_order_is_decided_in_this_method": false, "net_moment_μB_per_formula_unit": 0.0, "site_moments_μB": {"Cu1": [0.19, -0.19], "Cu2": [0.45, -0.45], "O1": [0.16, -0.16]}, "list_of_orders": [{"order": "spins opposed in all of the Cu2–Cu2 pairs at 3.21 Å and all at 3.82 Å (0.4 μB on only 2/3 of the Cu)", "energy_meV_per_magnetic_atom": -22}, {"order": "spins opposed in none of the Cu2–Cu2 pairs at 3.21 Å and all at 3.82 Å (0.4 μB on only 2/3 of the Cu)", "energy_meV_per_magnetic_atom": -19.4}, {"order": "spins opposed in all of the Cu2–Cu2 pairs at 3.21 Å and none at 3.82 Å (0.5 μB on only 2/3 of the Cu)", "energy_meV_per_magnetic_atom": -2.5}, {"order": "parallel spins (0.4 μB on only 2/3 of the Cu)", "energy_meV_per_magnetic_atom": 0}]}, "structure": {"cell": {"a": 3.838, "c": 12.098}, "sites": [["Ba", "2g", 0, 0, 0.2951], ["Ca", "1a", 0, 0, 0], ["Cu", "1d", 0.5, 0.5, 0.5], ["Cu", "2h", 0.5, 0.5, 0.1297], ["O", "2h", 0.5, 0.5, 0.3537], ["O", "4i", 0, 0.5, 0.1279]], "relaxed_in": "r²SCAN+U (U = 3 eV on Cu)", "starting_structure": "a calculated one, made by putting other elements into a structure from the Materials Project or the Crystallography Open Database and relaxing it with the learned potential PET-OMat"}, "ground_state": {"method": "r²SCAN+U", "program": "dft", "energy_above_hull_meV_per_atom": 48}, "notes_on_the_results": {"notes": ["By their coarse meshes of k-points, the list's energies can be several meV off.", "The magnetic order is undecided, since the lowest states are too close to rank with confidence. One of them has a net moment of 0.6 μB per formula unit, and the values are for another. Spins are opposed in all of the Cu2–Cu2 pairs at 3.14 Å and in all at 3.84 Å. The pairs that O bridges at over 140° are Cu–O–Cu at 3.84 Å (179°), all opposed.", "This is the lowest state found from 17 collinear starts. The list's distances and energies, per magnetic atom, are from rougher runs with fewer k-points, on the structure relaxed from parallel spins. The order that ends lowest has all of Cu2–Cu2 at 3.21 Å, all of Cu1–Cu1 at 3.82 Å and all of Cu2–Cu2 at 3.82 Å opposed. With the two compared states relaxed and with the full k-points, this state lies 27 meV per magnetic atom below parallel spins. The list leaves out further states, from −0.8 up. The atoms that count as magnetic here are 2/3 of the Cu.", "The electrons with a U may settle in several states, and this is the lowest that a search found in this cell.", "The ground state's Fermi level lies about 0.4 eV below a gap of about 0.6 eV, with 2 holes between them for every 24 atoms.", "The crystal comes out as a metal with its U, which suits insulators: a U favours moments, and an order of charges or orbitals that would open a gap can be missed."]}}